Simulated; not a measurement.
{"formula": "NaBaEuSi3O9", "space_group": "P2_12_12_1", "property": "effective masses", "method": {"name": "r²SCAN without spin–orbit coupling or phonons, as the bare bands' conductivity masses, averaged over each edge's carriers at 300 K", "program": "The DFT code and BoltzTraP2 26.3.1"}, "notes": ["A carrier's mass is the harmonic mean over directions.", "The distance to the next band is the least at one k-point, among the states within 0.1 eV of the edge.", "A density-of-states mass is that of one band with both spins which would hold as many carriers.", "Spin–orbit coupling on its heavy atoms can change the masses markedly.", "The moments are held in their order, which a real crystal may have lost at 300 K. Another order, even of nearly the same energy, can halve or double a heavy mass.", "Values are capped at 50 mₑ. A heavier mass is only rough, and the interpolation's noise can make it far too light.", "Coordinates of k are in the reciprocal axes of the conventional cell.", "The remaining notes are on the crystal's structure and ground state.", "r²SCAN puts Eu's filled 4f levels too high, which narrows the gap of a compound of divalent Eu or closes it, and its volume can be 5% too small. It also binds trivalent Eu too weakly, by about 0.6 eV for each Eu atom beyond its usual error, in our test against measurement.", "Beside the open 4f shell of trivalent Ce, Eu or Yb, the gap in r²SCAN usually opens at the 4f levels, and was 4 to 8 times too narrow in our tests on five oxides.", "r²SCAN can choose the wrong magnetic order, or give one to a crystal that really has none."], "caution": "Some of these results are doubtful; see the notes after them.", "structure": {"cell": {"a": 5.662, "b": 11.47, "c": 12.515}, "sites": [["Na", "4a", 0.0684, 0.2146, 0.1072], ["Ba", "4a", 0.1028, 0.8832, 0.0811], ["Eu", "4a", 0.1147, 0.5301, 0.1388], ["Si", "4a", 0.0963, 0.1506, 0.8588], ["Si", "4a", 0.1025, 0.8022, 0.812], ["Si", "4a", 0.1018, 0.412, 0.8776], ["O", "4a", 0.0129, 0.5039, 0.964], ["O", "4a", 0.0347, 0.5571, 0.5679], ["O", "4a", 0.0878, 0.6786, 0.7424], ["O", "4a", 0.1051, 0.9024, 0.7158], ["O", "4a", 0.1099, 0.2768, 0.9275], ["O", "4a", 0.1285, 0.3126, 0.6143], ["O", "4a", 0.1399, 0.8771, 0.3184], ["O", "4a", 0.1488, 0.5609, 0.3216], ["O", "4a", 0.156, 0.1859, 0.377]], "relaxed_in": "r²SCAN", "starting_structure": "a measured one from the Crystallography Open Database"}, "values": {"electron_mass_mₑ": "over 50", "electron_masses_by_direction_mₑ": {"along a": "over 50", "along c": "over 50", "along b": "over 50"}, "electron_density_of_states_mass_mₑ": 20, "effective_density_of_conduction_states_at_300_K_per_cm3": 2.3e+21, "conduction_bottom_at": "zone-boundary point k = (0.5, 0, 0)", "distance_to_the_next_conduction_band_of_its_spin_eV": 0.0, "distance_to_the_conduction_bottom_of_the_other_spin_eV": 3.78, "hole_mass_mₑ": 36, "hole_masses_by_direction_mₑ": {"along a": 21, "along b": 31, "along c": "over 50"}, "hole_density_of_states_mass_mₑ": 11, "effective_density_of_valence_states_at_300_K_per_cm3": 9.7e+20, "valence_top_at": "zone-boundary point k = (0.5, 0, 0.5)", "distance_to_the_next_valence_band_of_its_spin_eV": 0.0, "distance_to_the_valence_top_of_the_other_spin_eV": 0.58}, "ground_state": {"method": "r²SCAN", "program": "dft", "energy_above_hull_meV_per_atom": 0, "magnetic_order": "ferromagnetic", "kind_of_order_is_decided_in_this_method": false}, "notes_on_the_results": {"notes": ["The conduction band comes within 0.02 eV of its bottom at the zone-boundary point k = (0.5, 0, 0.5) too.", "Electrons, whose edge lies at the zone-boundary point k = (0.5, 0, 0): 140 mₑ along a, 480 along c and 530 along b, with a harmonic mean of 260. Their band comes within 0.02 eV of that edge at the zone-boundary point k = (0.5, 0, 0.5), where the gap counts as direct. Their density-of-states mass, that of one band with both spins which would hold as many carriers as all their valleys do, is 20.5 mₑ. Two bands of one spin meet at the edge, to within 5 meV. The other spin's edge lies about 3.78 eV higher.", "Holes, whose edge lies at the zone-boundary point k = (0.5, 0, 0.5): 21.4 mₑ along a, 31.0 along b and 250 along c, with a harmonic mean of 36.2. Their density-of-states mass, that of one band with both spins which would hold as many carriers as all their valleys do, is 11.5 mₑ. Two bands of one spin meet at the edge, to within 5 meV. The other spin's edge lies about 0.58 eV lower.", "The gap of these bands, 0.77 eV, is well under HSE06's, 3.76, so their edges may be other states than the real ones, or have other shapes.", "A check of the slopes at some points suggests that the interpolation makes the electrons about 12% too heavy.", "The remaining notes are on the crystal's structure and ground state.", "Its Eu has a moment of about 6 μB, which marks it as trivalent, or nearly so. The real trivalent ion has no moment in its ground state, since its orbital moment, which is left out here, cancels its spin. r²SCAN also puts its one empty majority-spin 4f level at or just above the Fermi level, which closes any real gap or makes it far too narrow.", "The magnetic order is undecided, since the lowest states are too close to rank with confidence."], "on_the_method": {"known_error": "We have no test on magnets or on bands as narrow as its electrons' and holes', whose masses depend strongly on the functional, and whose real carriers often hop as small polarons."}}, "run_times": {"this_property": ["r²SCAN single point with band energies, 7 runs (60 atoms, 60 k-points, spin-polarised): from 84 s (bands at 20 k-points) to 7.3 min (bands at 160 k-points) on 16 vCPUs (AMD EPYC), summing to 34 min.", "BoltzTraP2, band interpolation and Boltzmann transport (60 atoms, 16 bands, 32 irreducible k-points): 4 s on 4 vCPUs (Intel Xeon).", "Together these used 9.0 vCPU-hours."]}}